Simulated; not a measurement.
{"formula": "CeYbSe3", "space_group": "Cmcm", "property": "a calculation that gave no result", "of": {"calculation": "the electrons' response", "settings": {"functional": "hse06"}}, "method": {"name": "the electrons' response in HSE06, for the crystal as relaxed in r²SCAN+rVV10", "program": "dft"}, "notes": ["The remaining notes are on the crystal's structure and ground state.", "r²SCAN leaves the 4f electron of trivalent Ce at the Fermi level, which can make an insulator a metal. A partly filled 4f shell has several states in r²SCAN, and a calculation can end in one that is up to 0.1 eV per atom above the lowest. r²SCAN binds trivalent Yb too weakly, by about 0.6 eV for each Yb atom beyond its usual error, and divalent YbCl₂ by 0.4, in our tests against measurement. It also puts Yb's filled 4f levels too high, which narrows the gap of a compound of divalent Yb or closes it.", "r²SCAN+rVV10 can give a metal moments that are too large, or that the real one lacks, and can choose the wrong order."], "caution": "The crystal's structure or ground state is in some doubt; see the notes after the results.", "structure": {"cell": {"a": 4.026, "b": 13.192, "c": 9.843}, "sites": [["Ce", "4c", 0, 0.2508, 0.25], ["Yb", "4a", 0, 0, 0], ["Se", "4c", 0, 0.9083, 0.25], ["Se", "8f", 0, 0.3548, 0.5666]], "relaxed_in": "r²SCAN+rVV10", "starting_structure": "a measured one from the Crystallography Open Database"}, "ground_state": {"method": "r²SCAN+rVV10", "program": "dft", "energy_above_hull_meV_per_atom": 11, "magnetic_order": "antiferromagnetic"}, "notes_on_the_results": {"notes": ["It was stopped before it finished.", "The remaining notes are on the crystal's structure and ground state.", "One compound that might be among its lowest competing phases, Ce₄Yb₁₁Se₂₂ (from the Materials Project, space group C2/m, with 37 atoms in its primitive cell), went uncalculated, so the energy above the hull may be too low.", "In its magnetic order, a distortion strains the crystal by up to 0.2% and shifts atoms by up to 0.02 Å, which is averaged out in the structure that is given.", "With an open 4f shell on Yb, the crystal may really have a gap: in our tests r²SCAN left none in NaYbS₂, to which HSE06 gave 2.2 eV.", "A further run with spin–orbit coupling ended with markedly other moments than the ground state's, which may or may not be the coupling's doing."]}, "run_times": {"this_calculation": ["HSE06 single point, unfinished (20 atoms, 20 k-points, spin-polarised): 5.0 h on 16 vCPUs (Intel Xeon)."]}}